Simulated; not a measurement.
{"formula": "CsCuBeS2", "space_group": "Cmme", "property": "refractive index and optical absorption", "method": {"name": "r²SCAN by independent particles, moved to HSE06's gap, without excitons, local fields, phonons or spin–orbit coupling", "program": "dft", "known_error": "In our tests on 54 crystals with direct gaps over 1.2 eV, it missed the refractive index measured below the gap by 3% on average, while Abbe numbers were about a quarter too high, and absorption near the edge was often only half the measured."}, "notes": ["The onsets share the error of HSE06's gap. In our tests on 80 compounds of Cu or Ag, HSE06 missed the measured gap by 0.35 eV on average, and was usually too narrow.", "Coordinates of k are in the reciprocal axes of the conventional cell.", "The remaining notes are on the crystal's structure and ground state.", "r²SCAN puts Cu's and Ag's filled d levels too high, so such a compound's gap is typically 0.6 to 1.1 eV too narrow, and can close."], "structure": {"cell": {"a": 5.564, "b": 13.441, "c": 6.01}, "sites": [["Cs", "4g", 0, 0.25, 0.2377], ["Cu", "4c", 0, 0, 0], ["Be", "4b", 0.25, 0, 0.5], ["S", "8m", 0, 0.0854, 0.6948]], "relaxed_in": "r²SCAN", "starting_structure": "a calculated one, made by putting other elements into a structure from the Materials Project or the Crystallography Open Database and relaxing it with the learned potential PET-OMat"}, "values": {"refractive_index_at_long_wavelengths": 2.14, "electronic_permittivity": 4.57, "refractive_index_at_589_nm": 2.23, "refractive_index_at_589_nm_by_polarisation": {"along a": 2.33, "along b": 2.1, "along c": 2.26}, "birefringence_at_long_wavelengths": 0.156, "birefringence_at_589_nm": 0.228, "abbe_number": 15, "onset_of_direct_absorption_at_1_per_μm_eV": 3.08, "onset_above_band_gap_eV": 0.22, "onset_of_direct_absorption_at_10_per_μm_eV": 4.05, "direct_absorption_at_589_nm_per_μm": 0, "efficiency_of_an_ideal_solar_cell_0.5_μm_thick_by_direct_absorption_percent": 4.1}, "ground_state": {"method": "r²SCAN", "program": "dft", "energy_above_hull_meV_per_atom": 17, "magnetic_order": "none"}, "notes_on_the_results": {"notes": ["Every transition is moved up by 0.89 eV, which makes the least direct gap 2.88 eV, as in HSE06. The band gap in HSE06 is 2.86 eV, and without phonons nothing is absorbed between the two.", "The transition across r²SCAN's least direct gap, at the zone-boundary point k = (0, 1, 0), is weak: its Kane energy 2|p|²/m is 0.36 eV, as a mean over polarisations (0.00 along a, 0.00 along b and 1.1 along c). The first transition at that point whose mean Kane energy is 1 eV or more lies 0.21 eV higher.", "Some polarisation reaches 1 per μm at 2.96 eV, and at 3.83 eV all of them do, a spread of 0.88 eV. By axis, it is first reached at 3.07 eV along a, 3.83 eV along b and 2.96 eV along c.", "Up to 10 eV, the mean ε₂, smoothed by 0.1 eV, has a peak of 7.0 at 7.3 eV.", "Sunlight (AM1.5G) offers 2.7 mA/cm² above the band gap of 2.86 eV, of which a film 500 nm thick on a mirror, with no reflection at its front, absorbs 1.8. With only the radiative loss of a perfect absorber with that gap, a film's efficiency would be 4.1%."]}, "run_times": {"this_property": ["HSE06 single point with band energies (10 atoms, 48 k-points, bands at 1 k-point): 9 s on 16 vCPUs (AMD EPYC).", "r²SCAN single point with independent-particle optics (10 atoms, 96 k-points, 48-point k-mesh for the optics, 85 bands, k·p interpolation between the k-points): 79 s on 4 vCPUs (Intel Xeon).", "r²SCAN single point with independent-particle optics (10 atoms, 96 k-points, 1 k-point for the optics, 18 empty bands): 29 s on 4 vCPUs (Intel Xeon).", "Together these used 9.6 vCPU-minutes."]}}